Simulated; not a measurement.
{"formula": "Nd2Fe2Si2C", "space_group": "C2/m", "property": "plasma frequency and Fermi velocity", "method": {"name": "r²SCAN", "program": "Our DFT code and BoltzTraP2 26.3.1", "known_error": "In our tests on 28 metals, its plasma frequencies missed the measured ones by 13% in the median and were mostly too high, most of all in the magnets Fe and FeSn, at 1.7 and 2.6 times the measured."}, "notes": ["BoltzTraP2 interpolated the bands from 11435 irreducible k-points. The sums over the Fermi surface are at 300 K, without spin–orbit coupling, averaged over magnetic domains. The plasma frequency is Drude's, unscreened. All electrons are taken to have one mean free path λ, which isn't calculated. Correlations that make electrons heavier are left out.", "These are the figures of the magnetic order that is given, and can change much with that order.", "The remaining notes are on the crystal's structure and ground state.", "Nd is calculated as trivalent, with its 4f electrons held in the core, so their moment and levels are left out. Its PAW file is pslibrary's, regenerated with an added f projector that was set by agreement with VASP.", "r²SCAN can give a metal moments that are too large, or that the real one lacks, and can choose the wrong order."], "caution": "Some of these results are doubtful; see the notes after them.", "structure": {"cell": {"a": 11.021, "b": 4.043, "c": 7.059, "beta": 130.19}, "sites": [["Nd", "4i", 0.4421, 0, 0.7036], ["Fe", "4i", 0.1957, 0, 0.0925], ["Si", "4i", 0.1723, 0, 0.7354], ["C", "2a", 0, 0, 0]], "relaxed_in": "r²SCAN", "starting_structure": "a calculated one from the Materials Project"}, "values": {"plasma_frequency_eV": 1.26, "rms_fermi_velocity_1e5_m_per_s": 1.96, "resistivity_times_mean_free_path_1e-16_ohm_m2": 68.6, "lowest_plasma_frequency_eV": 1.11, "highest_plasma_frequency_eV": 1.36, "resistivity_times_mean_free_path_along_best_axis_1e-16_ohm_m2": 60.9, "resistivity_times_mean_free_path_along_worst_axis_1e-16_ohm_m2": 90.5}, "ground_state": {"method": "r²SCAN", "program": "our DFT code", "energy_above_hull_meV_per_atom": 0, "magnetic_order_without_4f_moments": "antiferromagnetic"}, "notes_on_the_results": {"notes": ["The plasma frequency is 1.36 eV along b, 1.29 at 8° from the normal to the bc plane and 1.11 at 8° from c, with a root mean square of 1.26. On their own k-mesh, these sums have 0.27 states per eV and atom at the Fermi level.", "The resistivity times λ is 60.9 × 10⁻¹⁶ Ω m² along b, 61.5 at 4° from the normal to the bc plane and 90.5 at 4° from c, with a harmonic mean of 68.6.", "In this method it has few carriers, whose number rests on a slight overlap of the bands, so these figures are only rough.", "The remaining notes are on the crystal's structure and ground state.", "In its magnetic order, a distortion strains the crystal by up to 0.3% and shifts atoms by up to 0.02 Å, which is averaged out in the structure that is given."]}, "run_times": {"this_property": ["Our DFT code, r²SCAN single point with band energies, 33 runs (14 atoms, 420 k-points, spin-polarised): from 47 s (bands at 320 k-points) to 2.0 min (bands at 635 k-points) on 16 vCPUs, summing to 38 min.", "BoltzTraP2, band interpolation and Boltzmann transport, 3 runs (14 atoms): from 2 s (10 bands, 162 irreducible k-points) to 8 s (12 bands, 1,284 irreducible k-points) on 4 vCPUs (AMD EPYC), summing to 13 s.", "BoltzTraP2, band interpolation and Boltzmann transport, 2 runs (14 atoms, 12 bands): 38 s (3,968 irreducible k-points) and 6.2 min (11,435 irreducible k-points) on 32 vCPUs (AMD EPYC).", "Together these used 14 vCPU-hours."]}}